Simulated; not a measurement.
{"formula": "C12H8N2O4S", "space_group": "C2/c", "property": "spin–orbit splittings at the band edges", "method": {"name": "r²SCAN with spin–orbit coupling", "program": "dft", "known_error": "In our tests on 11 semiconductors with no atom heavier than tellurium, r²SCAN's split-off energies were typically 5% under the measured ones (in Carrier and Wei, arXiv:cond-mat/0403409), while its gaps are usually too narrow, and its spin splittings have had only one test against measurement (Sakano et al., arXiv:1205.3005)."}, "notes": ["The bands, and so the gap, were made self-consistent with spin–orbit coupling, with no atom moved.", "The crystal has an inversion, which with time reversal keeps every level twofold, so no band's spins are split.", "Coordinates of k are in the reciprocal axes of the conventional cell."], "caution": "The crystal's structure or ground state is in some doubt; see the notes after the results.", "structure": {"cell": {"a": 7.083, "b": 13.979, "c": 11.218, "beta": 99.36}, "sites": [["C", "8f", 0.0922, 0.1511, 0.0123], ["C", "8f", 0.153, 0.1777, 0.132], ["C", "8f", 0.1541, 0.465, 0.8421], ["C", "8f", 0.1563, 0.068, 0.9637], ["C", "8f", 0.2151, 0.4899, 0.963], ["C", "8f", 0.2219, 0.3814, 0.7948], ["H", "8f", 0.1011, 0.2431, 0.1667], ["H", "8f", 0.1073, 0.0504, 0.8699], ["H", "8f", 0.1615, 0.4456, 0.499], ["H", "8f", 0.1767, 0.362, 0.7011], ["O", "8f", 0.0734, 0.292, 0.5247], ["O", "8f", 0.13, 0.179, 0.6582], ["N", "8f", 0.0457, 0.2112, 0.5623], ["S", "4e", 0, 0.4559, 0.25]], "relaxed_in": "r²SCAN+rVV10", "starting_structure": "a measured one from the Crystallography Open Database"}, "values": {"r²SCAN_gap_without_the_coupling_eV": 1.89, "r²SCAN_gap_with_the_coupling_eV": 1.89, "valence_top_at": "zone-boundary point k = (0, 1, 0)", "conduction_bottom_at": "zone-boundary point k = (0, 1, 0)", "valence_spin_splitting_meV": 0, "valence_spin_splitting_coefficient_α_eV_Å": 0, "conduction_spin_splitting_meV": 0, "conduction_spin_splitting_coefficient_α_eV_Å": 0}, "ground_state": {"method": "r²SCAN+rVV10", "program": "dft", "energy_above_hull_meV_per_atom": 470, "magnetic_order": "none"}, "notes_on_the_results": {"notes": ["Without the coupling, neither edge is a threefold level that lies clear of the other bands, so no split-off energy is given.", "The remaining notes are on the crystal's structure and ground state.", "Its volume ends 7% smaller than in the measured structure from which it began. The calculation leaves out thermal and zero-point expansion.", "In our tests on crystals of molecules, so narrow a gap in r²SCAN+rVV10 was typically 25 to 40% narrower than HSE06's, which may itself be too narrow."]}, "run_times": {"this_property": ["r²SCAN single point, 2 runs (54 atoms): 5 s (24 k-points) and 8 s (81 k-points) on 16 vCPUs (AMD EPYC).", "r²SCAN single point with band energies, 2 runs (54 atoms, 24 k-points): 8 s (bands at 25 k-points) and 11 s (bands at 60 k-points) on 16 vCPUs (AMD EPYC).", "r²SCAN+SOC single point with band energies (54 atoms, 24 k-points, with a search for the band edges over many further k-points): 21 s on 16 vCPUs (AMD EPYC).", "Together these used 14 vCPU-minutes."]}}